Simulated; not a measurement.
{"formula": "C18H20O4", "space_group": "P-1", "property": "orbital make-up of the electronic states", "method": {"name": "r²SCAN+rVV10, with Löwdin's projections of the states", "program": "our DFT code", "known_error": "In our tests on 61 crystals, our DFT code and VASP agreed within 0.05 eV on a centre and 1 point on a share nine times in ten, but another choice of orbitals often changes a share by 10 to 60% of itself, and typically moves a centre by 0.1 eV, or by 0.3 for an early metal's d and 0.7 for a metal's p."}, "notes": ["Our DFT code projects the states on free atoms' orbitals, made orthogonal by Löwdin's method, and our own script averages over energy, so counts and shares are approximate.", "A shell's centre is the mean energy of the middle 80% of its filled states, over all its element's atoms, and its marks are the means around their 10% and 90% points. Its count includes its share of the bonds, so a formally empty shell has one too.", "What a shell has below the lowest energy that is counted, as in the 2s bands of N, O and F, is left out, so its count can be short.", "Energies are from the valence-band top, and states are counted down to −12 eV. A shell may have gaps between its marks, so its centre is a mean and needn't be a level. Weight in a distant band can pull a mark far out, and the centre too.", "The shares of the highest filled and the lowest empty state are means over any states that are degenerate with them. Those within 0.3 eV can differ, since a flatter band nearby can outweigh that state.", "The rest of the states lies in shells that aren't named, such as most elements' outer s, or in no orbital, as between the atoms.", "The remaining notes are on the crystal's structure and ground state.", "In a crystal of molecules, the gap in r²SCAN+rVV10 was typically 35 to 45% narrower than by G₀W₀ in our tests."], "structure": {"cell": {"a": 4.272, "b": 8.538, "c": 10.119, "alpha": 71.69, "beta": 86.37, "gamma": 84.4}, "sites": [["C", "2i", 0.0034, 0.2482, 0.0476], ["C", "2i", 0.0381, 0.7365, 0.1019], ["C", "2i", 0.1, 0.1709, 0.6971], ["C", "2i", 0.1307, 0.1549, 0.8373], ["C", "2i", 0.1017, 0.7009, 0.3824], ["C", "2i", 0.2434, 0.6102, 0.1826], ["C", "2i", 0.279, 0.0523, 0.6317], ["C", "2i", 0.2861, 0.7608, 0.7441], ["C", "2i", 0.2735, 0.5919, 0.3225], ["H", "2i", 0.1146, 0.3552, 0.0563], ["H", "2i", 0.1237, 0.6874, 0.4918], ["H", "2i", 0.1558, 0.1375, 0.0976], ["H", "2i", 0.1629, 0.6561, 0.7383], ["H", "2i", 0.2909, 0.0564, 0.8994], ["H", "2i", 0.2908, 0.108, 0.5187], ["H", "2i", 0.3809, 0.528, 0.1342], ["H", "2i", 0.4322, 0.4935, 0.3853], ["H", "2i", 0.5182, 0.0206, 0.67], ["H", "2i", 0.5327, 0.7512, 0.7078], ["O", "2i", 0.1218, 0.9024, 0.6585], ["O", "2i", 0.2995, 0.7584, 0.8828]], "relaxed_in": "r²SCAN+rVV10", "starting_structure": "a measured one from the Crystallography Open Database"}, "values": {"filled_shells": {"C 2p": {"electrons_per_atom": 2.8, "centre_eV": -4.54, "lower_mark_eV": -8.9, "upper_mark_eV": -0.6}, "H 1s": {"electrons_per_atom": 0.7, "centre_eV": -5.17, "lower_mark_eV": -9.9, "upper_mark_eV": -1.7}, "O 2p": {"electrons_per_atom": 4.4, "centre_eV": -3.41, "lower_mark_eV": -7.9, "upper_mark_eV": -0.7}}, "shares_within_0.3_eV_of_the_valence_band_top_percent": {"C 2p": 78, "O 2p": 16, "H 1s": 5, "the rest": 1}, "shares_within_0.3_eV_of_the_conduction_band_bottom_percent": {"C 2p": 87, "H 1s": 3, "O 2p": 3, "the rest": 8}, "shares_of_the_highest_filled_state_percent": {"C 2p": 86, "O 2p": 11, "H 1s": 2, "the rest": 1}, "shares_of_the_lowest_empty_state_percent": {"C 2p": 87, "H 1s": 4, "O 2p": 2, "the rest": 7}}, "ground_state": {"method": "r²SCAN+rVV10", "program": "our DFT code", "energy_above_hull_meV_per_atom": 207, "magnetic_order": "none"}, "notes_on_the_results": {"notes": ["The remaining notes are on the crystal's structure and ground state.", "Its volume ends 8% smaller than in the measured structure from which it began. The calculation leaves out thermal and zero-point expansion."]}, "run_times": {"this_property": ["Our DFT code, r²SCAN+rVV10 single point with density of states (42 atoms, 54 k-points, 546-point k-mesh for the density of states): 44 s on 16 vCPUs (AMD EPYC)."]}}